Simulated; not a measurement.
{"formula": "Sr3Mn4Ge4", "space_group": "I-43m", "property": "electric field gradients and quadrupole couplings", "method": {"name": "r²SCAN", "program": "dft", "known_error": "In our tests on 74 crystals, none a known magnet or with a U, 83 quadrupole couplings lay typically 10% from the measured ones, but small ones can be far off, and in four salts with nearly degenerate d orbitals Fe's Mössbauer splittings were mostly 1.6 to 3 times too large."}, "notes": ["The gradients are for atoms at rest. Vzz is the tensor's principal value of largest size. A coupling is the size of eQVzz/h, for the isotope's tabulated quadrupole moment Q (Stone, IAEA, INDC(NDS)-0833, 2021).", "The gradients are those of the magnetic state, whose order, uneven filling of the orbitals or slight distortion can give a site a gradient or an asymmetry that the structure's symmetry forbids. Where it makes a site's atoms differ, the largest is given. An NQR line leaves out the hyperfine field of that order, which would split it.", "The remaining notes are on the crystal's structure and ground state.", "r²SCAN can give a metal moments that are too large, or that the real one lacks, and can choose the wrong order.", "r²SCAN's large moments on Mn made several metals' volumes over 5% too large in our tests."], "caution": "Some of these results are doubtful; see the notes after them.", "structure": {"cell": {"a": 7.926}, "sites": [["Sr", "6b", 0, 0.5, 0.5], ["Mn", "8c", 0.1282, 0.1282, 0.1282], ["Ge", "8c", 0.3119, 0.3119, 0.3119]], "relaxed_in": "r²SCAN", "starting_structure": "a calculated one from the Alexandria database"}, "values": {"sites": {"Sr": {"Vzz_1e21_V_per_m2": -9.07, "asymmetry": 0.05, "isotope": "87Sr", "quadrupole_coupling_size_MHz": 66.9, "highest_NQR_line_MHz": 11.1}, "Mn": {"Vzz_1e21_V_per_m2": -2.59, "asymmetry": 0.93, "Vzz_axis": "at 42° to its shortest bond (to Ge)", "isotope": "55Mn", "quadrupole_coupling_size_MHz": 20.6, "highest_NQR_line_MHz": 5.52}, "Ge": {"Vzz_1e21_V_per_m2": -4.86, "asymmetry": 0.83, "isotope": "73Ge", "quadrupole_coupling_size_MHz": 23.0, "highest_NQR_line_MHz": 3.62}}}, "ground_state": {"method": "r²SCAN", "program": "dft", "energy_above_hull_meV_per_atom": 80, "magnetic_order": "antiferromagnetic"}, "notes_on_the_results": {"notes": ["By Löwdin's projections, Mn's d orbitals hold 5.54 electrons, and dxy + dx²−y² − (dxz + dyz)/2 − dz² is −0.10, with z along the axis of Vzz. These counts move charge from anions to cations, so they compare only between sites with like neighbours, and to about 0.03 electron. A positive imbalance makes Vzz more positive, but uneven p orbitals, which aren't counted, often outweigh it.", "At Sr and Ge, a coarser mesh of k-points may change the gradient by up to a quarter, or by 0.04 × 10²¹ V/m² where it is small.", "Where the asymmetry is near 1, Vzz's sign and axis say little.", "The remaining notes are on the crystal's structure and ground state.", "In its magnetic order, a distortion strains the crystal by up to 0.8%, which is averaged out in the structure that is given."]}, "run_times": {"this_property": ["r²SCAN single point with electric field gradients, 2 runs (22 atoms, spin-polarised): 26 s (200 k-points) and 40 s (392 k-points) on 16 vCPUs (AMD EPYC).", "r²SCAN single point (22 atoms, 200 k-points, spin-polarised): 39 s on 16 vCPUs (AMD EPYC).", "Together these used 28 vCPU-minutes."]}}